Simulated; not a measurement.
{"formula": "ScWN3", "space_group": "R3c", "property": "point defect", "of": {"defect": "interstitial Sc"}, "method": {"name": "HSE06 supercell at one k-point, with the atoms held where r²SCAN left them after a search in PBEsol, and corrected for its size", "program": "VASP 6.6.1, with our DFT code for the band gap and the permittivities, and pydefect 0.10.1 for the correction"}, "notes": ["Charges from +3 to +1 were calculated, in a supercell of 80 atoms whose images lie 10.6 Å apart. There, at one mean-value k-point, away from Γ, VASP relaxed seven defect structures with PBEsol, and then, with r²SCAN, the best at each charge that the defect held. A relaxation stops, often at its first step in the second functional, once it is predicted to gain under 4 meV more in the first or 8 meV in the second, and that gain is counted. One that runs out of steps may have up to 50 meV left. The size correction (after Kumagai and Oba) uses a static permittivity of 23 to 90 by axis.", "Only its likeliest places were calculated, so a lower one may have been missed. Only the nearest neighbours are listed, so longer bonds may be left out.", "The remaining notes are on the crystal's structure and ground state.", "The gap in r²SCAN is typically 20 to 30% too narrow, by our tests.", "With spin–orbit coupling a gap in r²SCAN is usually too narrow, so it needn't be nearer the real one than the gap without."], "caution": "Some of these results are doubtful; see the notes after them.", "structure": {"cell": {"a": 5.318, "c": 14.16}, "sites": [["Sc", "6a", 0, 0, 0], ["W", "6a", 0, 0, 0.2207], ["N", "18b", 0.0545, 0.3402, 0.2782]], "relaxed_in": "r²SCAN", "starting_structure": "a calculated one from the Alexandria database"}, "values": {"host_band_gap_eV": 2.44, "stable_charges": null, "transition_levels": [{"charges": "+3/+1", "above_valence_band_eV": null, "below_conduction_band_eV": null}, {"charges": "+1/0", "above_valence_band_eV": null, "below_conduction_band_eV": null}]}, "ground_state": {"method": "r²SCAN", "program": "our DFT code", "energy_above_hull_meV_per_atom": 49, "magnetic_order": "none"}, "notes_on_the_results": {"notes": ["VASP then ran HSE06 on three of the defect's structures and on the perfect cell, with the atoms held. Those are the states that were stable in r²SCAN or might become so, with any other spin that lay lowest in PBEsol but that neither of the two could hold, and the hybrid hasn't tested any other charge. The valence-band top is the perfect cell's highest level, moved by r²SCAN's step from its k-point to the true top, and the gap of 2.4 eV is HSE06's by our DFT code. These values leave out spin–orbit coupling, which narrows the ground state's gap by 0.11 eV.", "The study in r²SCAN has these doubts. No charge more negative than +1 was calculated. The defect may rearrange again to take more carriers, so which of those are stable isn't known. The hybrid ran only on its structures, so a level beside a charge of 0 isn't settled here either.", "A carrier is widely spread in the hybrid. In so small a cell its exchange with itself and the size correction then make its level too deep, so that isn't settled.", "As the Fermi level rises through the gap, the defect's charge seems to go from +3 to +1, then 0. (+3/+1) isn't settled, and came out 2.20 eV above the valence-band top and 0.24 eV below the conduction-band bottom. It takes more than one electron at once, but there the charge +2 lies 0.07 eV higher, so near that a negative U isn't shown. (+1/0) is shallow: no supercell had that charge, and a hydrogen-like model with a calculated band mass of 0.6 free-electron masses binds it by under 0.01 eV. No negative state was found to be stable in the gap.", "Counting from the valence-band top, the study from r²SCAN's energies, in the same gap, has (+3/+1) at 2.36 eV; (+1/0) shallow, under 0.01 eV from the conduction-band bottom by a hydrogen-like model. Not all of that study's levels are settled.", "At a charge of +3, it has 6 N at 2.08 to 2.25 Å and 1 Sc at 2.52 Å, and one W atom has moved 0.7 Å away from it. At a charge of +1, it has 6 N at 2.08 to 2.28 Å, 1 Sc at 2.52 Å and 1 W at 2.52 Å.", "At a charge of +1 a carrier has a wide orbital, which in so small a cell gains up to 0.14 eV too much by exchange with itself, so it may be bound that much less.", "Where Sc has a partly filled d or f shell, its levels are less sure, since its structures and spins come from semilocal functionals, and a hybrid too can misplace such a shell. No run was made at a charge of 0, so a deeper state there isn't ruled out. No run was made at a negative charge, since the search stops where PBEsol shows no level of the defect's own for more electrons, so such a state isn't ruled out.", "HSE06 often makes so wide a gap too narrow, by a few tenths of an eV or, in the widest, by over 2 eV, so levels may lie further from one edge or both than is given, and one just inside the true gap may be missed."], "on_the_method": {"known_error": "This sort of defect wasn't checked systematically, but donors' levels deeper than 0.1 eV were 0.3 eV from measured ones on average, and anion vacancies' 0.5 eV."}}, "run_times": {"this_property": ["Our DFT code, r²SCAN single point (10 atoms, 108 k-points): 9 s on 4 vCPUs (AMD EPYC).", "Our DFT code, HSE06 single point with band energies (10 atoms, 108 k-points, bands at 4 k-points): 41 s on 16 vCPUs (AMD EPYC).", "Our DFT code, r²SCAN single point with band energies (10 atoms, 196 k-points, bands at 4 k-points): 10 s on 4 vCPUs (AMD EPYC).", "Our DFT code, r²SCAN DFPT Γ-point phonons, permittivity and Born charges with their ground state (10 atoms, 5×5×5 k-mesh, further k-points of its own for the field's response): 23 s on 16 vCPUs (AMD EPYC).", "pydefect, finite-size charge corrections, 13 runs: 2 to 4 s each on 4 vCPUs, summing to 28 s.", "Its runs, timed or not, include those on the perfect crystal, and the semilocal search for the defect's structures."]}}